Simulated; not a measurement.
{"material": "amorphous SiO₂/largely crystalline HfO₂ with an oxide layer of 75% U and 25% Yb", "family": "dipole layers between amorphous silica and largely crystalline hafnia", "design": {"dopant": "U", "codopant": "Yb", "share": 25}, "added_cations_1e14_per_cm2": {"U": 5.44, "Yb": 1.81}, "method": "Learned potentials made this structure. NEP89 quenched the two films, and PET-MAD relaxed them, and then, with every mass set to 25 u, melted the middle of the stack at 5000 K, held it at 3200 K for 4.5 ps, cooled it to 1400 K in 9 ps and then to 100 K, and relaxed it. r²SCAN in VASP at 420 eV (PAW, Γ point, dipole correction) then relaxed it for up to 12 steps, towards 0.12 eV/Å. Atoms tagged 0 stayed where the potentials put them, and those tagged 2 moved as one body. A threshold shift is the vacuum step of a blank, which is the same stack with a layer of HfO₂, less this stack's. The learned potential is poor for open 4f shells, so it melted Lu in place of Yb, and only the DFT relaxation tells the two apart. There Yb is trivalent, with its 4f electrons held in the core, so their levels are left out of the gap. Our DFT code has no PAW file of Eu, Gd or Yb with 4f in the core, so VASP calculated these cells. The undoped ones are our DFT code's.", "check_against_measurements": "This method missed its check: for six elements, differences between mean shifts were 0.32 V off, where 0.25 was allowed and predicting no change gives 0.44. That supports a large change's direction, and not its size. The other quantities are unchecked. No measured shift was compared for U. No measured shift was compared for Yb.", "limits": "There is no silicon channel, gate metal or fixed charge, and the layer was put at the interface by hand. The potentials have no explicit long-range electrostatics. PET-MAD's energies favour large dipoles more than r²SCAN's do, so it probably exaggerates differences between layers. The slab's free faces can set its gap. The melt's height is fixed by an assumed volume for each oxide, which the added thickness mostly repeats.", "note": "This is one small glass. Its step scatters from glass to glass by 0.6 to 1.2 V, depending on the layer, so only the mean of many is a prediction. A state's shares are of its weight inside VASP's PAW spheres, and another division would give other shares.", "zero_of_the_shifts": "The blank only adds HfO₂ to HfO₂, which should shift nothing, yet its vacuum step lies 0.26 ± 0.05 V from that of the stack with no layer, for an unknown cause. So the zero of these shifts is unsure by about that much, and those from the blank were mostly more negative than the measured ones. This layer's mean shift is negative from the blank and positive from the stack with no layer, so the calculation doesn't show which way it moves a threshold.", "threshold_shift_of_all_cells_V": {"mean": -0.079, "standard_error": 0.065, "cells": 127, "mean_from_the_stack_with_no_layer": 0.186}, "r2SCAN": {"vacuum_step_hafnia_less_silica_eV": -0.358, "slab_gap_eV": 0.958, "highest_filled_state_shares": {"O": 0.92, "Si": 0.0, "Hf": 0.07, "U": 0.0, "Yb": 0.0}, "lowest_empty_state_shares": {"O": 0.01, "Si": 0.0, "Hf": 0.0, "U": 0.99, "Yb": 0.0}, "threshold_shift_V": -0.733, "largest_force_left_eV_per_angstrom": 0.306, "dopants": {"U": {"effective_coordination_number": 4.07, "oxygen_bond_angstrom": 1.97, "share_of_its_oxygens_on_Si": 0.04, "share_of_its_oxygens_on_Hf": 0.58}, "Yb": {"effective_coordination_number": 4.99, "oxygen_bond_angstrom": 2.178, "share_of_its_oxygens_on_Si": 0.33, "share_of_its_oxygens_on_Hf": 0.44}}, "Si_O_Si_bridges": 46, "oxygens_on_one_Si": 4, "O_O_bonds": 0}, "structure_from_the_learned_potentials": {"cell_angstrom": [10.5, 10.5, 30.0], "elements": "O O O Si O O Si Si O O O O O O Si O O Si Si O O O Si O O Si Si Si Si O O O Si Si O O O O O O O O O Si O Si O O O O O O Si Si Si O Si O Si O Si O O Si O Si Si O O O O O O O Hf Hf O O O Hf O O O Hf O Hf Hf O O O O Hf O Hf O O Hf O Hf O Hf O O Hf O Hf O O O O O O Hf O O O O Hf Hf Hf O O O O O Hf O Hf O O O Hf Hf Hf O O Hf O Hf O O O O O U O U O U O O O O O O O U U O O O O O O O O Yb O U O O Yb O", "tags": "01010100010011000111100111110000001010000111001100110011100000001111001121211112211112222111111121111222212212222111221122211112121121122122112111111111111111111111111111111", "positions_angstrom": [[1.491, 1.993, 8.718], [4.924, 3.847, 14.976], [9.067, 2.102, 5.212], [7.738, 9.954, 11.307], [9.126, 8.83, 7.37], [3.702, 8.539, 12.245], [10.117, 4.784, 8.094], [3.852, 3.66, 6.381], [1.049, 8.034, 7.437], [5.078, 8.421, 9.994], [8.272, 7.332, 5.37], [5.706, 0.946, 7.939], [7.331, 2.188, 9.643], [0.275, 10.14, 8.927], [5.2, 6.271, 6.996], [8.322, 10.027, 5.175], [3.523, 3.583, 7.941], [1.059, 0.757, 9.795], [2.139, 4.585, 11.768], [2.571, 6.123, 12.098], [2.455, 0.031, 10.354], [2.605, 4.09, 5.469], [10.39, 8.672, 8.372], [6.588, 10.08, 14.616], [9.36, 6.322, 11.666], [7.453, 2.448, 11.242], [5.054, 9.119, 11.414], [9.723, 4.759, 11.254], [1.323, 4.971, 5.844], [8.034, 4.657, 5.566], [4.728, 7.453, 5.99], [4.507, 6.543, 8.443], [7.152, 0.854, 8.69], [3.943, 8.838, 6.286], [2.603, 7.636, 9.978], [4.949, 4.838, 6.292], [10.0, 4.704, 9.673], [9.481, 3.463, 7.39], [6.614, 1.457, 5.494], [8.233, 0.871, 7.471], [0.058, 4.29, 5.104], [7.399, 10.092, 9.709], [2.26, 4.3, 10.164], [3.89, 7.877, 9.052], [1.112, 4.947, 7.472], [1.286, 8.006, 5.824], [0.352, 1.214, 11.157], [3.674, 2.259, 10.295], [4.82, 10.1, 5.859], [6.773, 6.34, 7.257], [8.526, 3.697, 11.611], [10.091, 7.706, 9.625], [9.26, 3.594, 5.773], [5.319, 1.043, 6.349], [2.706, 3.042, 9.224], [2.385, 3.973, 20.969], [3.46, 0.972, 11.24], [9.29, 6.03, 7.455], [9.034, 8.709, 5.745], [0.013, 8.662, 5.096], [8.076, 6.075, 6.373], [2.578, 8.879, 5.436], [1.52, 6.485, 5.347], [8.101, 0.973, 5.848], [7.85, 0.972, 11.872], [2.434, 7.618, 11.579], [9.964, 7.782, 11.23], [0.925, 8.147, 11.902], [3.565, 8.89, 7.865], [4.25, 2.17, 5.953], [4.894, 0.216, 11.338], [9.047, 9.06, 11.62], [6.884, 5.532, 24.198], [9.958, 4.544, 16.448], [4.172, 5.769, 24.298], [9.08, 5.992, 20.616], [0.393, 9.928, 17.119], [5.361, 3.846, 20.574], [0.016, 7.332, 20.604], [4.288, 1.866, 24.337], [8.196, 0.417, 24.34], [1.838, 7.827, 18.201], [8.79, 7.963, 14.477], [9.578, 0.943, 20.45], [7.754, 4.242, 21.227], [6.953, 7.459, 23.511], [1.39, 3.725, 22.728], [5.25, 7.482, 24.73], [10.47, 3.649, 24.317], [9.326, 0.317, 14.161], [7.703, 7.31, 19.844], [0.641, 3.003, 16.566], [2.491, 6.856, 21.266], [1.586, 8.403, 20.119], [8.4, 1.38, 21.971], [3.64, 8.679, 19.739], [9.546, 9.239, 24.133], [3.242, 9.588, 22.182], [2.932, 2.553, 19.34], [0.853, 10.23, 20.718], [7.14, 3.54, 19.436], [8.012, 8.217, 24.904], [8.299, 6.342, 22.366], [9.162, 5.269, 23.891], [5.679, 2.116, 22.904], [4.294, 10.41, 20.583], [2.702, 2.276, 23.255], [4.882, 5.556, 22.483], [3.054, 1.394, 21.015], [2.318, 5.182, 23.734], [2.967, 0.158, 24.497], [8.471, 9.173, 22.422], [6.374, 4.037, 22.749], [1.102, 6.891, 15.449], [3.537, 0.568, 18.757], [4.624, 2.53, 17.944], [10.245, 6.929, 24.377], [4.161, 9.096, 23.967], [8.37, 5.531, 17.032], [4.796, 0.609, 17.223], [4.619, 3.816, 24.812], [5.48, 0.177, 24.457], [8.007, 3.456, 23.796], [5.151, 7.957, 14.646], [3.389, 4.565, 18.725], [3.875, 5.311, 20.574], [8.912, 9.861, 19.408], [9.373, 1.961, 23.674], [8.68, 4.884, 18.959], [0.194, 0.511, 24.284], [6.103, 0.477, 20.874], [3.177, 2.705, 14.469], [6.816, 0.276, 22.831], [4.538, 4.344, 17.001], [2.645, 3.651, 16.176], [2.865, 7.509, 24.193], [1.675, 0.38, 22.764], [1.581, 9.538, 14.489], [1.282, 6.986, 22.986], [5.786, 8.93, 22.564], [0.314, 1.998, 22.06], [10.497, 5.231, 22.233], [0.824, 8.955, 23.1], [9.426, 7.25, 17.484], [0.667, 8.383, 16.29], [7.475, 5.679, 15.124], [6.999, 7.948, 14.718], [8.201, 9.47, 16.566], [7.827, 8.596, 18.342], [6.56, 9.001, 12.039], [6.154, 3.032, 11.987], [4.923, 6.562, 19.289], [9.49, 1.824, 16.444], [6.133, 5.974, 12.9], [8.502, 2.132, 19.33], [2.963, 1.0, 12.812], [8.039, 0.889, 15.48], [6.63, 4.37, 13.647], [3.661, 9.25, 16.552], [4.051, 1.064, 15.352], [4.153, 6.33, 16.626], [1.206, 2.167, 14.679], [7.543, 2.906, 14.392], [1.209, 2.452, 18.412], [3.013, 3.704, 12.753], [6.694, 1.321, 16.833], [3.636, 9.688, 14.411], [5.742, 9.503, 18.22], [4.184, 7.794, 17.943], [0.544, 4.391, 12.091], [6.571, 4.431, 17.597], [0.706, 0.648, 13.246], [6.82, 7.295, 17.064]]}, "structure_after_r2SCAN": {"cell_angstrom": [10.5, 10.5, 30.0], "elements": "O O O Si O O Si Si O O O O O O Si O O Si Si O O O Si O O Si Si Si Si O O O Si Si O O O O O O O O O Si O Si O O O O O O Si Si Si O Si O Si O Si O O Si O Si Si O O O O O O O Hf Hf O O O Hf O O O Hf O Hf Hf O O O O Hf O Hf O O Hf O Hf O Hf O O Hf O Hf O O O O O O Hf O O O O Hf Hf Hf O O O O O Hf O Hf O O O Hf Hf Hf O O Hf O Hf O O O O O U O U O U O O O O O O O U U O O O O O O O O Yb O U O O Yb O", "tags": "01010100010011000111100111110000001010000111001100110011100000001111001121211112211112222111111121111222212212222111221122211112121121122122112111111111111111111111111111111", "positions_angstrom": [[1.491, 1.993, 8.718], [4.702, 3.895, 14.849], [9.067, 2.102, 5.212], [7.695, 9.983, 11.304], [9.126, 8.83, 7.37], [3.635, 8.539, 12.212], [10.117, 4.784, 8.094], [3.852, 3.66, 6.381], [1.049, 8.034, 7.437], [5.041, 8.44, 9.992], [8.272, 7.332, 5.37], [5.706, 0.946, 7.939], [7.342, 2.208, 9.603], [0.264, 10.15, 8.882], [5.2, 6.271, 6.996], [8.322, 10.027, 5.175], [3.523, 3.583, 7.941], [1.022, 0.767, 9.76], [2.059, 4.602, 11.714], [2.522, 6.122, 12.057], [2.4, 0.033, 10.347], [2.605, 4.09, 5.469], [10.39, 8.672, 8.372], [6.356, 10.223, 14.35], [9.28, 6.352, 11.632], [7.39, 2.491, 11.203], [5.009, 9.111, 11.42], [9.641, 4.79, 11.238], [1.323, 4.971, 5.844], [8.034, 4.657, 5.566], [4.728, 7.453, 5.99], [4.507, 6.543, 8.443], [7.152, 0.854, 8.69], [3.943, 8.838, 6.286], [2.565, 7.632, 9.949], [4.949, 4.838, 6.292], [9.948, 4.708, 9.665], [9.481, 3.463, 7.39], [6.614, 1.457, 5.494], [8.233, 0.871, 7.471], [0.058, 4.29, 5.104], [7.356, 10.095, 9.706], [2.204, 4.308, 10.116], [3.868, 7.868, 9.048], [1.112, 4.947, 7.472], [1.286, 8.006, 5.824], [0.254, 1.248, 11.076], [3.646, 2.252, 10.287], [4.82, 10.1, 5.859], [6.773, 6.34, 7.257], [8.436, 3.744, 11.598], [10.07, 7.715, 9.618], [9.26, 3.594, 5.773], [5.319, 1.043, 6.349], [2.693, 3.044, 9.213], [1.975, 4.066, 20.743], [3.398, 0.976, 11.236], [9.29, 6.03, 7.455], [9.034, 8.709, 5.745], [0.013, 8.662, 5.096], [8.076, 6.075, 6.373], [2.578, 8.879, 5.436], [1.52, 6.485, 5.347], [8.101, 0.973, 5.848], [7.754, 1.013, 11.853], [2.378, 7.617, 11.55], [9.909, 7.804, 11.219], [0.876, 8.143, 11.873], [3.565, 8.89, 7.865], [4.25, 2.17, 5.953], [4.828, 0.209, 11.396], [9.027, 9.115, 11.584], [6.43, 5.635, 23.949], [9.658, 4.535, 16.218], [3.718, 5.872, 24.048], [8.666, 6.01, 20.41], [-0.06, 9.832, 16.929], [4.91, 3.951, 20.38], [-0.46, 7.4, 20.145], [3.835, 1.969, 24.088], [7.742, 0.52, 24.09], [1.521, 7.844, 17.9], [8.649, 8.001, 14.239], [9.144, 1.022, 20.245], [7.305, 4.322, 20.976], [6.5, 7.562, 23.262], [0.936, 3.828, 22.479], [4.796, 7.585, 24.481], [10.016, 3.752, 24.068], [9.14, 0.351, 14.039], [7.321, 7.339, 19.563], [0.378, 3.036, 16.376], [1.999, 6.969, 20.996], [1.126, 8.473, 19.824], [7.955, 1.469, 21.736], [3.196, 8.786, 19.476], [9.092, 9.342, 23.884], [2.778, 9.669, 21.951], [2.617, 2.646, 19.173], [0.407, 10.291, 20.442], [6.683, 3.588, 19.21], [7.558, 8.32, 24.655], [7.845, 6.445, 22.117], [8.708, 5.372, 23.642], [5.225, 2.218, 22.655], [3.853, 10.48, 20.405], [2.249, 2.378, 23.006], [4.428, 5.659, 22.234], [2.618, 1.465, 20.813], [1.864, 5.284, 23.485], [2.513, 0.261, 24.248], [8.017, 9.275, 22.173], [5.92, 4.14, 22.5], [0.928, 6.877, 15.147], [3.208, 0.704, 18.561], [4.496, 2.641, 17.902], [9.791, 7.032, 24.128], [3.708, 9.198, 23.718], [8.101, 5.512, 16.851], [4.572, 0.722, 17.144], [4.165, 3.919, 24.563], [5.026, 0.279, 24.208], [7.553, 3.559, 23.547], [4.983, 8.055, 14.563], [3.036, 4.626, 18.522], [3.436, 5.409, 20.379], [8.451, 9.976, 19.153], [8.919, 2.064, 23.425], [8.324, 4.895, 18.756], [-0.26, 0.614, 24.035], [5.641, 0.606, 20.639], [2.98, 2.723, 14.394], [6.362, 0.379, 22.582], [4.234, 4.421, 16.869], [2.408, 3.656, 16.063], [2.411, 7.612, 23.944], [1.222, 0.482, 22.515], [1.399, 9.59, 14.353], [0.828, 7.089, 22.736], [5.333, 9.033, 22.315], [-0.133, 2.1, 21.804], [10.062, 5.352, 21.97], [0.37, 9.058, 22.851], [9.106, 7.25, 17.146], [0.344, 8.333, 16.011], [7.243, 5.796, 14.923], [6.843, 8.065, 14.573], [7.8, 9.46, 16.237], [7.511, 8.631, 18.107], [6.532, 8.992, 12.019], [6.046, 3.09, 11.862], [4.524, 6.643, 19.108], [9.258, 1.811, 16.292], [5.895, 6.065, 12.735], [8.074, 2.213, 19.139], [2.831, 1.013, 12.78], [7.791, 0.972, 15.284], [6.37, 4.463, 13.532], [3.424, 9.362, 16.416], [3.861, 1.136, 15.281], [3.864, 6.385, 16.444], [0.999, 2.19, 14.55], [7.329, 3.027, 14.304], [0.917, 2.523, 18.209], [2.921, 3.684, 12.666], [6.483, 1.368, 16.681], [3.474, 9.747, 14.324], [5.425, 9.558, 18.074], [3.855, 7.875, 17.747], [0.47, 4.424, 12.06], [6.251, 4.544, 17.376], [0.523, 0.683, 13.153], [6.508, 7.337, 16.869]]}, "run_times": ["melt and quench of 2 cells with the learned potential PET-MAD, 64 runs (173 atoms): 2,969 to 5,810 s each on 4 vCPUs (AMD EPYC, Intel Xeon).", "r²SCAN relaxation in VASP, 127 runs (173 atoms): 1,730 to 6,597 s each on 16 vCPUs (AMD EPYC, Intel Xeon).", "HSE06 single point in VASP, 4 runs (173 atoms): 1,782 to 3,195 s each on 16 vCPUs (AMD EPYC, Intel Xeon).", "r²SCAN relaxation in VASP, with no result as it passed its time limit: 24,004 s on 16 vCPUs (Intel Xeon)."]}